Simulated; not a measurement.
{"film": "fluorosilicate glass (SiOF) with 7% F", "guest": "Al", "method": "Plane-wave PAW DFT in our DFT code, at Γ, in fixed periodic cells with one added atom of the guest. Many starts were proposed by a learned potential, and r²SCAN found every structure here, with a cutoff of 330 eV, coarse grids and a held total spin. Energies are single points at those structures, with a free spin and the program's search for lower electronic states, in r²SCAN, r²SCAN+rVV10 and PBEsol at 570 eV, and in HSE06 and DD-PBE0 at 510 eV. (The cutoffs are smooth, and the program's warnings quote their upper ends, 10% higher.) Another method may prefer another site, spin or path than r²SCAN's. DD-PBE0 is PBE0 with 1/ε∞ of exact exchange, here 0.48. A full shell with a wide gap was tested for a magnetic state only in r²SCAN. There is no spin–orbit coupling, and no thermal or zero-point term. A cell's highest filled and lowest empty Kohn–Sham levels are given where they lie at the guest, shifted for its images, which can put them outside the gap.", "cells": "The film is modelled by 5 periodic cells, with no surface, which were chosen from 12 for a low energy and a wide gap. Each was built from chosen groups, with no dangling bond, by Wooten, Winer and Weaire's bond switching on our own rough springs, at a chosen 2.1 g/cm³, so its chemistry is assumed, and a deposited film has more defects. The learned potential PET-MAD-S 1.6 then relaxed each, with or without a brief anneal, and kept whichever of 50 or more local disturbances lowered it, and r²SCAN+rVV10 relaxed it to zero stress. This record uses 3 of them.", "check_against_measurements": "We found no measured energy of solution or charge level to check these against. Ten ions' bonds in silica, two silicate glasses and As₂Se₃ were a mean of 3.7% from those in X-ray absorption, and mostly too long, which missed our mark of 3%. The measured ions have compensating charges nearby, which these lack, and six are in a glass of another composition.", "known_errors": "Cells scatter by a median 0.14 eV, and in 10 trials another seed's first search moved the stablest energy by a mean of 0.15 eV (each about 6% of a typical one), and at worst by 0.65 eV. In cells four times as large, 9 energies at charge +1 moved by a mean of 0.02 eV (about 1%), 16 at +2 by 0.10 eV (2%), and 10 at higher charges by 0.25 eV (5%), and at worst by 0.53 eV. About a tenth of charged sites have a potential that is centred away from the guest, and can be further off. VASP's r²SCAN, at the same structures, differed from 21 energies of solution by a mean of 0.04 eV (1.5%). A search twice as hard found a site over 0.1 eV lower for 16 of 81 charges, and ended that much higher for 3. Real films have rarer and deeper sites, and other defects, than a few small cells do, and their density may differ.", "film_alone": {"atoms_in_a_cell": {"Si": 36, "F": 8, "O": 68}, "density_g_per_cm3": 2.2, "r²SCAN_permittivity_at_Γ_as_a_median_of_three_cells": {"static": 3.58, "optical": 2.07}, "gap_at_Γ_eV": {"r²SCAN": 6.57, "r²SCAN+rVV10": 6.45, "PBEsol": 5.86, "HSE06": 7.68, "DD-PBE0": 10.86}}, "definitions": "An energy of solution is that of moving one atom from its own crystal (fcc Al, relaxed in each semilocal method on a dense mesh), or from the vacuum, to the lowest site found in a cell. Any electrons go to or from the middle of that method's gap. A real contact sets another Fermi level, and each eV higher adds the charge × 1 eV, so a negative energy needn't mean that the metal dissolves. A charge is the whole cell's, and needn't be the guest's oxidation state. Its images are corrected by Kumagai and Oba's scheme. Charges from 0 to +3 were tried. A learned potential relaxed over 100 starts in a cell, in its voids and its bonds, and at each charge r²SCAN relaxed the lowest few and some others. The guest replaces no atom, so a slow reaction with the film could end lower. A charge has values only if r²SCAN leaves no loose electron, hole or spin in the film in at least half of the cells, though the film's own bonds may take up or give a pair of electrons. A level under 0 or over the gap lies in a band. Two of the film's atoms count as bonded up to 0.33 Å over their covalent radii's sum, unless both are Si, Ge, B or P and they share two or more N, O or C neighbours. A bond is listed as broken or made only if their distance also changes by over 0.5 Å, and a metal's contacts with metals, Si or Ge aren't listed.", "stablest_charge_at_mid-gap": {"r²SCAN": "+1", "r²SCAN+rVV10": "+1", "PBEsol": "+1", "HSE06": "+1", "DD-PBE0": "+1"}, "its_mean_energy_of_solution_eV": {"from_its_crystal": {"r²SCAN": 1.34, "r²SCAN+rVV10": 1.2, "PBEsol": 1.35}, "from_the_free_atom": {"r²SCAN": -2.25, "r²SCAN+rVV10": -2.53, "PBEsol": -2.46, "HSE06": -2.31, "DD-PBE0": -2.64}}, "references'_moments_μB": {"the_free_atom": 1.0}, "mean_charge_levels_over_the_valence_edge_eV": {"r²SCAN": {"+3/+1": 1.77, "+1/0": 4.0}, "r²SCAN+rVV10": {"+3/+1": 1.77, "+1/0": 3.97}, "PBEsol": {"+3/+1": 1.47, "+1/0": 3.89}, "HSE06": {"+3/+1": 2.59, "+1/0": 4.99}, "DD-PBE0": {"+3/+1": 4.56, "+1/0": 6.96}}, "methods_agree_on": {"the_stablest_charge": true, "the_sign_from_its_crystal": true, "the_sign_from_the_free_atom": true}, "by_charge": {"0": {"mean_from_its_crystal_eV": {"r²SCAN": 2.05, "r²SCAN+rVV10": 1.95, "PBEsol": 2.3}, "mean_from_the_free_atom_eV": {"r²SCAN": -1.53, "r²SCAN+rVV10": -1.79, "PBEsol": -1.51, "HSE06": -1.17, "DD-PBE0": -1.11}, "r²SCAN_lowest_sites": {"cell 1": {"from_its_crystal_eV": 2.04, "film's_bonds_changed": {"broken": {"Si–O": 2}}, "neighbours_Å": "O 1.68, O 1.69, O 1.80, O 1.84", "guest's_Bader_charge_e": 2.6, "cell's_moment_μB": 1.0, "guest's_Hirshfeld_moment_μB": 0.02, "highest_filled_level": {"over_the_film's_valence_edge_eV": 4.32, "share_on_the_guest": 0.0}, "lowest_empty_level": {"over_the_film's_valence_edge_eV": 6.39, "share_on_the_guest": 0.0}, "atoms_within_3.6_Å_of_the_guest_xyz": "O 1.53 0.17 -0.68; O -0.33 0.72 1.49; O -0.56 -1.71 -0.03; O -1.29 0.29 -1.27; Si -2.17 -1.37 -1.02; Si -1.08 1.32 -2.55; Si -0.95 1.99 2.21; O 0.01 2.38 -2.04; Si -0.30 -3.03 0.92; Si 2.89 0.90 -1.04; O 1.25 -3.00 1.37; O -1.51 3.00 1.07; F 2.59 0.30 2.42"}, "cell 2": {"from_its_crystal_eV": 2.19, "film's_bonds_changed": {"broken": {"Si–O": 2}}, "neighbours_Å": "O 1.69, O 1.70, O 1.83, O 1.83", "guest's_Bader_charge_e": 2.6, "cell's_moment_μB": 1.0, "guest's_Hirshfeld_moment_μB": 0.02, "highest_filled_level": {"over_the_film's_valence_edge_eV": 4.25, "share_on_the_guest": 0.0}, "lowest_empty_level": {"over_the_film's_valence_edge_eV": 6.29, "share_on_the_guest": 0.0}, "atoms_within_3.6_Å_of_the_guest_xyz": "O 1.61 0.39 -0.33; O -0.96 -0.55 -1.28; O -0.13 -1.05 1.49; O -0.99 1.17 1.01; Si -1.25 0.06 2.53; Si -0.24 -2.68 1.63; Si -1.90 -0.43 -2.57; Si 3.16 0.70 -0.48; Si -2.17 2.31 0.85; O -1.26 -3.14 0.49"}, "cell 3": {"from_its_crystal_eV": 1.93, "film's_bonds_changed": {"broken": {"Si–O": 2}}, "neighbours_Å": "O 1.68, O 1.70, O 1.81, O 1.83", "guest's_Bader_charge_e": 2.59, "cell's_moment_μB": 1.0, "guest's_Hirshfeld_moment_μB": 0.02, "highest_filled_level": {"over_the_film's_valence_edge_eV": 4.32, "share_on_the_guest": 0.0}, "lowest_empty_level": {"over_the_film's_valence_edge_eV": 6.34, "share_on_the_guest": 0.0}, "atoms_within_3.6_Å_of_the_guest_xyz": "O 0.08 0.80 -1.47; O 1.54 -0.14 0.72; O -1.11 -1.43 -0.08; O -1.27 0.64 1.15; Si -2.53 -0.79 0.95; Si 1.83 -0.05 2.28; O 0.97 -2.71 -0.74; Si -0.63 -2.86 -0.77; O 0.55 -0.74 3.01; Si -1.41 2.09 1.90; Si -0.42 1.90 -2.49; O -0.78 3.15 0.85"}}}, "+1": {"mean_from_its_crystal_eV": {"r²SCAN": 1.34, "r²SCAN+rVV10": 1.2, "PBEsol": 1.35}, "mean_from_the_free_atom_eV": {"r²SCAN": -2.25, "r²SCAN+rVV10": -2.53, "PBEsol": -2.46, "HSE06": -2.31, "DD-PBE0": -2.64}, "r²SCAN_lowest_sites": {"cell 1": {"from_its_crystal_eV": 1.56, "charge_correction_in_that_eV": 0.47, "film's_bonds_changed": {"broken": {"Si–O": 2}}, "neighbours_Å": "O 1.67, O 1.68, O 1.89, O 1.92", "guest's_Bader_charge_e": 2.6, "cell's_moment_μB": 0, "lowest_empty_level": {"over_the_film's_valence_edge_eV": 3.58, "share_on_the_guest": 0.0}, "atoms_within_3.6_Å_of_the_guest_xyz": "O -1.24 -1.05 -0.36; O 0.47 0.79 1.40; O 1.64 -0.60 -0.72; O 0.37 1.28 -1.39; Si 1.93 0.67 -1.88; F -1.79 2.09 -0.52; Si -0.61 2.66 -1.41; Si 1.49 1.73 2.19; Si 2.58 -1.92 -0.18; Si -2.45 -1.96 -0.90; O 1.62 -2.78 0.77; F -2.76 -0.16 1.92"}, "cell 2": {"from_its_crystal_eV": 1.36, "charge_correction_in_that_eV": 0.46, "film's_bonds_changed": {"broken": {"Si–O": 1}}, "neighbours_Å": "O 1.69, O 1.86, O 1.91, O 1.98, O 1.98, F 2.12", "guest's_Bader_charge_e": 2.61, "cell's_moment_μB": 0, "highest_filled_level": {"over_the_film's_valence_edge_eV": 0.43, "share_on_the_guest": 0.01}, "atoms_within_3.6_Å_of_the_guest_xyz": "O -0.23 -1.17 -1.21; O 1.26 -0.66 1.20; O 1.56 0.98 -0.48; O -1.30 1.36 -0.62; O 0.11 1.44 1.35; F -1.55 -0.74 1.24; Si 1.87 1.07 1.32; Si -1.09 2.36 0.72; Si -0.73 -1.21 -2.73; Si 1.17 -2.02 2.11; Si -2.40 1.03 -1.86; Si 2.34 1.52 -1.82; O 0.31 -3.10 1.26; O -1.64 0.13 -2.94"}, "cell 3": {"from_its_crystal_eV": 1.09, "charge_correction_in_that_eV": 0.45, "film's_bonds_changed": {"broken": {"Si–F": 1}}, "neighbours_Å": "F 1.65, O 1.99, O 2.01, O 2.30, Si 2.48", "guest's_Bader_charge_e": 2.41, "cell's_moment_μB": 0, "highest_filled_level": {"over_the_film's_valence_edge_eV": 0.06, "share_on_the_guest": 0.26}, "lowest_empty_level": {"over_the_film's_valence_edge_eV": 5.41, "share_on_the_guest": 0.22}, "atoms_within_3.6_Å_of_the_guest_xyz": "F -0.36 1.34 0.90; O 0.27 -1.28 1.50; O -1.89 -0.61 -0.29; O 2.24 -0.25 0.47; Si 0.42 -0.28 -2.43; Si 1.92 -1.52 1.46; Si -2.40 -0.27 -1.90; O -1.15 -0.53 -2.86; Si -0.80 -1.56 2.80; Si -3.06 -0.93 0.89; O 1.28 -1.63 -2.72; O -2.25 -1.57 2.11; O -2.85 1.26 -1.78"}}}, "+2": {"mean_from_its_crystal_eV": {"r²SCAN": 3.18, "r²SCAN+rVV10": 2.97, "PBEsol": 3.25}, "mean_from_the_free_atom_eV": {"r²SCAN": -0.4, "r²SCAN+rVV10": -0.77, "PBEsol": -0.56, "HSE06": -0.64, "DD-PBE0": -1.42}, "r²SCAN_lowest_sites": {"cell 1": {"from_its_crystal_eV": 2.99, "charge_correction_in_that_eV": 1.69, "film's_bonds_changed": "none", "neighbours_Å": "O 1.98, F 1.99, O 2.00, O 2.01", "guest's_Bader_charge_e": 1.92, "cell's_moment_μB": 1.0, "guest's_Hirshfeld_moment_μB": 0.64, "highest_filled_level": {"over_the_film's_valence_edge_eV": 0.92, "share_on_the_guest": 0.61}, "lowest_empty_level": {"over_the_film's_valence_edge_eV": 3.12, "share_on_the_guest": 0.48}, "atoms_within_3.6_Å_of_the_guest_xyz": "O -1.09 -1.40 0.88; F 0.78 0.28 1.81; O 0.87 -1.75 -0.44; O -1.62 1.08 -0.50; Si -0.26 -2.77 0.29; O -1.70 -0.69 -2.37; Si -2.18 0.83 -2.09; Si -2.18 2.38 0.48; Si 2.54 -2.01 -0.72; O -0.84 3.08 0.95; Si -2.14 -1.45 2.21"}, "cell 2": {"from_its_crystal_eV": 3.19, "charge_correction_in_that_eV": 1.86, "film's_bonds_changed": "none", "neighbours_Å": "O 1.91, O 1.91, O 1.92", "guest's_Bader_charge_e": 1.85, "cell's_moment_μB": 1.0, "guest's_Hirshfeld_moment_μB": 0.7, "highest_filled_level": {"over_the_film's_valence_edge_eV": 0.25, "share_on_the_guest": 0.69}, "lowest_empty_level": {"over_the_film's_valence_edge_eV": 2.7, "share_on_the_guest": 0.58}, "atoms_within_3.6_Å_of_the_guest_xyz": "O 0.04 -1.88 0.32; O -1.64 0.36 0.92; O -0.27 0.35 -1.87; O 1.29 -1.68 -1.87; F -2.04 -1.56 -1.47; Si 0.58 -0.70 -2.93; Si 1.00 -2.81 -0.77; Si -1.83 -0.14 2.57; O -2.40 1.61 -1.28; Si -2.95 1.21 0.16; Si -0.98 -2.67 1.45; Si -1.31 1.61 -2.45; O -1.18 -1.59 2.63; O 0.03 2.71 2.27"}, "cell 3": {"from_its_crystal_eV": 3.37, "charge_correction_in_that_eV": 1.76, "film's_bonds_changed": "none", "neighbours_Å": "O 1.92, O 1.94, F 2.02, F 2.02", "guest's_Bader_charge_e": 1.91, "cell's_moment_μB": 1.0, "guest's_Hirshfeld_moment_μB": 0.64, "highest_filled_level": {"over_the_film's_valence_edge_eV": 0.33, "share_on_the_guest": 0.61}, "lowest_empty_level": {"over_the_film's_valence_edge_eV": 2.71, "share_on_the_guest": 0.51}, "atoms_within_3.6_Å_of_the_guest_xyz": "O 1.08 1.37 -0.80; O 1.13 0.54 1.48; F -1.46 1.38 0.23; F 1.27 -1.25 -0.97; Si 1.88 1.79 0.64; O -0.35 -0.81 -2.87; F -0.18 -2.97 0.54; Si 0.73 -1.91 -2.41; Si 1.34 -0.27 3.00; O -2.63 -1.08 -1.71; Si 1.62 1.79 -2.39; Si -3.05 1.44 0.75; O -0.16 -0.27 3.55"}}}, "+3": {"mean_from_its_crystal_eV": {"r²SCAN": 4.38, "r²SCAN+rVV10": 4.12, "PBEsol": 4.27}, "mean_from_the_free_atom_eV": {"r²SCAN": 0.79, "r²SCAN+rVV10": 0.38, "PBEsol": 0.46, "HSE06": 0.2, "DD-PBE0": -0.91}, "r²SCAN_lowest_sites": {"cell 1": {"from_its_crystal_eV": 4.01, "charge_correction_in_that_eV": 3.36, "film's_bonds_changed": {"broken": {"Si–O": 1}, "made": {"Si–O": 1}}, "neighbours_Å": "O 1.69, O 1.90, O 1.92, O 1.95, O 2.07", "guest's_Bader_charge_e": 2.6, "cell's_moment_μB": 0, "atoms_within_3.6_Å_of_the_guest_xyz": "O -0.75 -1.30 0.78; O -0.70 1.12 -1.37; O 1.80 0.50 0.45; O -0.24 1.22 1.50; O 0.31 -1.02 -1.77; Si 1.40 1.37 1.88; Si 0.05 0.34 -2.70; Si -2.00 -2.26 0.41; Si -0.59 -2.49 -1.97; O -1.99 -2.25 -1.23; Si -1.70 1.66 2.32; Si -1.87 2.37 -1.67; Si 3.46 0.33 -0.09; O 1.36 1.12 -3.06; O -2.68 0.41 2.32"}, "cell 2": {"from_its_crystal_eV": 4.49, "charge_correction_in_that_eV": 3.82, "film's_bonds_changed": {"broken": {"Si–F": 1}, "made": {"Si–F": 1}}, "neighbours_Å": "F 1.67, O 1.87, O 1.88, O 1.89, O 2.03", "guest's_Bader_charge_e": 2.61, "cell's_moment_μB": 0, "lowest_empty_level": {"over_the_film's_valence_edge_eV": 3.12, "share_on_the_guest": 0.22}, "atoms_within_3.6_Å_of_the_guest_xyz": "F -1.28 -0.84 -0.67; O -0.85 1.00 1.33; O 0.35 1.13 -1.46; O 0.64 -1.42 1.07; O 1.57 -0.80 -1.00; Si 1.35 0.11 -2.37; Si 1.67 -2.16 -0.08; Si -2.21 1.90 0.65; O -1.76 2.31 -0.81; Si -0.32 -2.16 2.26; Si -0.69 2.39 -2.01; Si -1.08 0.61 3.03; O -0.69 -0.92 3.20; O -3.32 0.77 0.65; O -1.60 -2.73 1.47; O 0.92 -3.39 -0.73"}, "cell 3": {"from_its_crystal_eV": 4.63, "charge_correction_in_that_eV": 3.9, "film's_bonds_changed": "none", "neighbours_Å": "O 1.84, O 1.86, O 1.90, O 1.94, O 1.96", "guest's_Bader_charge_e": 2.6, "cell's_moment_μB": 0, "atoms_within_3.6_Å_of_the_guest_xyz": "O -0.92 -0.95 1.27; O 1.40 0.90 0.83; O -1.23 1.27 -0.69; O -0.12 -0.37 -1.90; O 1.58 -1.07 -0.43; Si 2.73 -0.05 0.27; Si -1.08 0.95 -2.36; Si 1.32 -1.24 -2.11; O -1.71 1.45 1.74; Si -1.82 0.00 2.47; Si -2.51 1.78 0.35; Si -1.13 -2.70 1.21; Si 1.61 2.20 1.98; O -1.68 -2.93 -0.26; F 0.33 -3.23 1.38"}}}}, "run_times": ["the guest's starting places, by geometry alone, 3 runs: 8 s each on 4 vCPUs (AMD EPYC).", "relaxations with a learned potential, and not DFT, 24 runs (113 atoms): 5 to 26 s each on one shared H100.", "relaxations at each charge, in r²SCAN at the searches' cutoff, in our DFT code, 3 runs (113 atoms): 1,484 to 2,402 s each on 8 vCPUs (AMD EPYC).", "single points in r²SCAN, then r²SCAN+rVV10, then PBEsol, with the search for lower states, in our DFT code, 15 runs (112 to 113 atoms): 63 to 240 s each on 8 vCPUs (AMD EPYC).", "single points in HSE06, then DD-PBE0, with the search for lower states, in our DFT code, 15 runs (112 to 113 atoms): 13 to 25 s each on one H200.", "relaxations of the film with the guest taken out, in r²SCAN at the searches' cutoff, in our DFT code, 3 runs (112 atoms): 601 to 612 s each on 4 vCPUs (AMD EPYC, Intel Xeon).", "single points in r²SCAN, with the search for lower states, in our DFT code (112 atoms): 50 s on 8 vCPUs (AMD EPYC).", "the free atom in r²SCAN, in our DFT code (1 atoms): 227 s on 8 vCPUs (AMD EPYC).", "the free atom in r²SCAN+rVV10, in our DFT code (1 atoms): 298 s on 8 vCPUs (AMD EPYC).", "the free atom in PBEsol, in our DFT code (1 atoms): 52 s on 8 vCPUs (AMD EPYC).", "the free atom in HSE06, in our DFT code (1 atoms): 107 s on 8 vCPUs (AMD EPYC).", "the free atom in DD-PBE0, in our DFT code (1 atoms): 212 s on 8 vCPUs (AMD EPYC).", "the guest's own crystal, relaxed in r²SCAN, in our DFT code (1 atoms): 9 s on 8 vCPUs (AMD EPYC).", "the guest's own crystal, relaxed in r²SCAN+rVV10, in our DFT code (1 atoms): 8 s on 8 vCPUs (AMD EPYC).", "the guest's own crystal, relaxed in PBEsol, in our DFT code (1 atoms): 6 s on 8 vCPUs (AMD EPYC)."]}